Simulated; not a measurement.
{"formula": "CaYCuSe2S", "space_group": "Cmcm", "property": "effective masses", "method": {"name": "r²SCAN without spin–orbit coupling or phonons, as the bare bands' conductivity masses, averaged over each edge's carriers at 300 K", "program": "The DFT code and BoltzTraP2 26.3.1", "known_error": "In our tests against HSE06 with spin–orbit coupling, r²SCAN's mean masses were 8% off for the electrons of 12 semiconductors and 13% off for the holes of nine, which were mostly too light."}, "notes": ["A carrier's mass is the harmonic mean over directions.", "The distance to the next band is the least at one k-point, among the states within 0.1 eV of the edge.", "Coordinates of k are in the reciprocal axes of the conventional cell.", "The remaining notes are on the crystal's structure and ground state.", "r²SCAN puts Cu's and Ag's filled d levels too high, so such a compound's gap is typically 0.6 to 1.1 eV too narrow, and can close."], "values": {"electron_mass_mₑ": 0.66, "electron_masses_by_direction_mₑ": {"along a": 0.38, "along b": 1.0, "along c": 1.1}, "electron_density_of_states_mass_mₑ": 0.75, "effective_density_of_conduction_states_at_300_K_per_cm3": 1.6e+19, "conduction_bottom_at": "zone-boundary point k = (0, 1, 0)", "distance_to_the_next_conduction_band_eV": 0.37, "hole_mass_mₑ": 1.0, "hole_masses_by_direction_mₑ": {"along c": 0.85, "along a": 0.95, "along b": 1.4}, "hole_density_of_states_mass_mₑ": 1.1, "effective_density_of_valence_states_at_300_K_per_cm3": 2.8e+19, "valence_top_at": "Γ", "distance_to_the_next_valence_band_eV": 0.0}, "structure": {"cell": {"a": 3.955, "b": 12.994, "c": 10.314}, "sites": [["Ca", "4c", 0, 0.2578, 0.25], ["Y", "4a", 0, 0, 0], ["Cu", "4c", 0, 0.5211, 0.25], ["Se", "8f", 0, 0.3546, 0.5721], ["S", "4c", 0, 0.92, 0.25]], "relaxed_in": "r²SCAN", "starting_structure": "a calculated one from the Open Quantum Materials Database"}, "ground_state": {"method": "r²SCAN", "program": "dft", "energy_above_hull_meV_per_atom": 1, "magnetic_order": "none"}, "run_times": {"this_property": ["r²SCAN single point with band energies, 2 runs (12 atoms, 48 k-points): 20 s (bands at 37 k-points) and 33 s (bands at 50 k-points) on 4 vCPUs (AMD EPYC).", "r²SCAN single point with band energies, 4 runs (12 atoms, 48 k-points): from 15 s (bands at 233 k-points) to 19 s (bands at 320 k-points) on 16 vCPUs (AMD EPYC), summing to 65 s.", "BoltzTraP2, band interpolation and Boltzmann transport (12 atoms, 6 bands, 429 irreducible k-points): 13 s on 4 vCPUs (Intel Xeon).", "Together these used 22 vCPU-minutes."]}}